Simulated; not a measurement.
{"step": "CH3CH2CH2CH2* → CH3CH2CH2CH* + H*", "face": "Ir(111)", "about": "Part of a network of reactions for the thermal atomic layer deposition of Ir on itself. The slab was cut from the crystal at rev-vdW-DF2's lattice (a = 3.859 Å), and is 11.1 Å thick, with its lowest 67% of atoms held. In rev-vdW-DF2's tests of this slab with Cl, CO and an adatom, a finer k-mesh than the energies' moved an energy of adsorption by up to 0.02 eV (1.0%), a wider cell (where the site was the same) by 0.05 eV (2.3%), and more held layers by 0.06 eV (2.9%), where the percentages are of those energies' mean size.", "method": "Plane-wave PAW DFT in our DFT code. rev-vdW-DF2 made the structures and vibrations, from starts that learned potentials proposed, and r²SCAN+rVV10, optB88-vdW and RPBE are single points on those structures. optB88-vdW is close kin to rev-vdW-DF2, so their agreement shows little, and RPBE has no dispersion, so it binds large fragments too weakly. A star marks what is adsorbed. Each fragment is alone in its cell on a clean face, where a film that grows is crowded and rough. Energies are electronic, with no zero-point energy unless they say so. The slab is Ir96, with its lowest 64 atoms held, in a cell of 1.03 nm² by 30 Å, with a dipole correction. Its k-mesh is 2×2 shifted for structures and 3×3 shifted for energies, which are extrapolated from a Gaussian smearing of 0.2 eV. Each energy had a search for lower electronic states. rev-vdW-DF2's also tested for a magnet, and the other methods have spin only where it found one. Wavenumbers are with the slab held still, so by the reduced mass the stretch of a bond to one of its atoms is too low, by up to about half where that atom is much the lighter. Reactants and products are each at their lowest found, and apart, from runs that aren't among those timed here. Atoms count as bonded within 1.22 times the sum of their covalent radii plus 0.1 Å, and hollows of different stacking aren't told apart.", "search": "The learned potential PET-MAD began 18 scans and 40 guesses with the bonds half made, and refined the lowest, which it also tried at 24 other places. Another learned potential climbed from 32 copies of the lowest tops. DFT tried 3 of the lowest paths, and a lower one may exist. Moves between sites and conformers are taken to be faster than the step. One calculator jumped between all these structures, which is the likely cause of any warning on its trajectory's energy.", "known_errors": ["Against 15 barriers of small molecules on Ru, Rh, Ir and NiAl, derived from measurements (three are those of functionals that match molecular beams, one of them RPBE), the mean absolute error was 0.41 eV (46% of the mean size) in rev-vdW-DF2, 0.50 (55%) in r²SCAN+rVV10, 0.35 (39%) in optB88-vdW and 0.16 (18%) in RPBE. On average rev-vdW-DF2 put the 7 from the gas 0.56 eV (77%) too low, the 5 splittings on the surface 0.29 eV (31%) too low and the 3 recombinations 0.28 eV (22%) too high. In rev-vdW-DF2, 29 differences between them of over 0.2 eV (0.87 on average) were 58% off, and 86% had the right sign. So rev-vdW-DF2 missed our pass mark (0.2 eV and 25%, with differences under 50% off and 85% right in sign). RPBE met it. Trends between faces are barely tested. No measured case had a halogen, a precursor or a large ligand, or was on Mo or a silicide.", "A random 162 steps were searched again on PET-MAD alone, about three times as hard and from another seed. In rev-vdW-DF2 its top was over 0.1 eV lower (about 14% of a typical barrier) in 24, and that much higher in 11. Only 10 of the lower ones were converged saddles that lead to the products, and those were at most 0.5 eV lower.", "As a test of the program alone, VASP made r²SCAN+rVV10 single points on the same structures for 1099 steps of smaller fragments without spin. Its barriers differed from our DFT code's by a mean 0.004 eV (0.6% of their mean size), and by at most 0.03."], "outcome": "The top is a saddle that was converged on DFT's forces, with a negative curvature along its mode. DFT relaxations from its two sides gave the structures before and after it. Those could stop at 0.05 eV/Å, so either may be a shelf and no true minimum.", "top_above_the_reactants_eV": {"rev-vdW-DF2": 0.35, "r²SCAN+rVV10": 0.3, "optB88-vdW": 0.46, "RPBE": 0.35, "range": "0.16 eV, 44% of their mean size (0.16 eV without RPBE)"}, "reaction_energy_eV": {"rev-vdW-DF2": -0.17, "r²SCAN+rVV10": -0.24, "optB88-vdW": -0.08, "RPBE": -0.15, "range": "0.16 eV, 100% of their mean size (0.16 eV without RPBE)", "signs": "agree"}, "rates": {"about": "By transition-state theory, at kT/h over the highest in free energy of the top and the two sides, with no tunnelling, diffusion or count of equivalent paths. Where two fragments meet, a constant is per site, and is to be multiplied by both coverages. The adsorbate's atoms vibrate harmonically on a rigid slab, with imaginary modes and those under 50 cm⁻¹ raised to that, which understates the entropy of what is loosely bound.", "°C": [200, 300, 400], "forward": {"rev-vdW-DF2_zero_point_change_to_the_top_eV": -0.11, "rev-vdW-DF2_prefactor_over_the_top_at_300_°C_per_s": "8.4e+12", "log10_rate_constant_per_s": {"rev-vdW-DF2": [10.3, 10.8, 11.2], "r²SCAN+rVV10": [10.9, 11.3, 11.6], "optB88-vdW": [9.1, 9.8, 10.3], "RPBE": [10.3, 10.8, 11.1], "range": [1.8, 1.5, 1.3], "range_without_RPBE": [1.8, 1.5, 1.3]}}, "backward": {"rev-vdW-DF2_zero_point_change_to_the_top_eV": 0.0, "rev-vdW-DF2_prefactor_over_the_top_at_300_°C_per_s": "8.7e+12", "log10_rate_constant_per_s": {"rev-vdW-DF2": [7.4, 8.4, 9.1], "r²SCAN+rVV10": [7.2, 8.2, 8.9], "optB88-vdW": [7.2, 8.2, 8.9], "RPBE": [7.6, 8.6, 9.2], "range": [0.4, 0.4, 0.3], "range_without_RPBE": [0.2, 0.2, 0.2]}}}, "in_rev-vdW-DF2": {"apart": {"CH3CH2CH2CH2*": "C to 1 Ir", "CH3CH2CH2CH*": "C to 2 Ir; H to 1 Ir", "H*": "H to 1 Ir"}, "along_the_path": {"before": {"eV_against_the_top_on_the_structures_mesh": -0.37, "parting_C1–H2_Å": 1.1, "bonded": "C to 1 Ir"}, "top": {"eV_against_the_top_on_the_structures_mesh": 0.0, "parting_C1–H2_Å": 1.49, "bonded": "C to 2 Ir; H to 1 Ir"}, "after": {"eV_against_the_top_on_the_structures_mesh": -0.41, "parting_C1–H2_Å": 2.82, "bonded": "C to 2 Ir; H to 2 Ir"}}, "at_the_top": {"bonds_to_the_slab_Å": {"C1–Ir(s)": [2.09, 2.24], "H2–Ir(s)": [1.66]}, "own_bonds_Å": {"C1–C4": 1.52, "C4–C7": 1.53, "C7–C10": 1.53}, "bader_charge_e": -0.05, "bader_charges_e": {"C1": -0.21, "C4": 0.04, "C7": 0.05, "C10": 0.03}, "work_function_eV": {"clean": 5.75, "with_it": 4.91}, "d_band_centre_of_the_bonded_atoms_when_clean_eV": -2.13, "largest_move_of_a_slab_atom_Å": 0.15, "wavenumbers_cm-1": "671i 49 67 89 134 185 227 258 354 425 541 567 701 826 883 972 997 1030 1053 1076 1169 1221 1236 1258 1309 1365 1388 1419 1447 1449 1973 2561 2886 2901 2936 2939 2941 2997 3014", "structure_Å": "C1 0.00 0.00 1.81; H2 0.56 1.38 1.80; H3 -0.86 0.35 2.40; C4 1.03 -0.67 2.70; H5 1.95 -0.97 2.11; H6 1.43 0.05 3.43; C7 0.51 -1.92 3.41; H8 -0.36 -1.63 4.04; H9 0.12 -2.62 2.65; C10 1.59 -2.60 4.25; H11 2.43 -2.91 3.61; H12 1.19 -3.49 4.75; H13 1.99 -1.92 5.02; Ir(s) -0.68 -1.00 0.10; Ir(s) 0.67 1.34 0.14"}}, "run_times": ["a search for a fragment's poses with the learned potential PET-MAD (109 atoms): 296 s on 16 vCPUs (AMD EPYC).", "a search for a step's saddles with the learned potential PET-MAD (109 atoms): 1,218 s on 16 vCPUs (AMD EPYC).", "rev-vdW-DF2 search for a saddle and its ends in our DFT code, with the learned potential PET-MAD choosing the steps (109 atoms): 1,099 s on 16 vCPUs (AMD EPYC).", "rev-vdW-DF2 relaxation of a slab in our DFT code (96 atoms): 58 s on 16 vCPUs (AMD EPYC).", "rev-vdW-DF2 single point on a slab in our DFT code, with a search for lower electronic states, 3 runs (96 to 109 atoms): 37 to 606 s each on 16 vCPUs (AMD EPYC).", "r²SCAN+rVV10 single point on a slab in our DFT code, with a search for lower electronic states, 2 runs (96 to 109 atoms): 222 to 276 s each on 16 vCPUs (AMD EPYC).", "optB88-vdW single point on a slab in our DFT code, with a search for lower electronic states, 2 runs (96 to 109 atoms): 70 to 81 s each on 16 vCPUs (AMD EPYC).", "RPBE single point on a slab in our DFT code, with a search for lower electronic states, 2 runs (96 to 109 atoms): 52 to 63 s each on 16 vCPUs (AMD EPYC).", "searches for saddles and their ends with a learned potential, and not DFT (109 atoms): 17 s on one shared H100.", "rev-vdW-DF2 force constants of an adsorbate by finite differences in our DFT code, 3 runs (109 atoms): 547 to 709 s each on 16 vCPUs (AMD EPYC)."]}